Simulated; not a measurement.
{"formula": "Sr2ScAlO5", "space_group": "Ima2", "property": "Seebeck coefficient against doping and temperature", "of": {"carriers": "electrons"}, "method": {"name": "Boltzmann equation at a constant relaxation time, on r²SCAN's bands with spin–orbit coupling", "program": "The DFT code and BoltzTraP2 26.3.1", "known_error": "In our only tests with gaps over 1 eV in r²SCAN, on three oxides and TiCoSb, whose gaps reach 2.2 eV, it fell short of all 14 measured coefficients, typically by a third."}, "notes": ["BoltzTraP2 interpolated the bands from 157 k-points that symmetry leaves distinct, and misses further points near the edges by about 1 meV.", "Each mass is that of one parabolic band with as many electrons and the same conductivity or Seebeck coefficient.", "The values without an axis are for grains of all orientations side by side.", "While one sign of carrier conducts, the coefficient depends on how the relaxation time changes with energy, and not on its length. The second set of values has scattering in proportion to the density of states, which in doped crystals missed measurements by more, nearly always falling short, and sometimes had the wrong sign.", "The highest power factor is sought among the dopings of 10¹⁷ to 10²¹ per cm³ that give the coefficient the carriers' own sign, and leave the Fermi level within 0.5 eV of the gap.", "Doping only moves the Fermi level in the static crystal's bands, which is crude at 10²¹ per cm³. Phonon drag and polarons are left out, and whether the crystal can be so doped or so heated isn't calculated.", "The remaining notes are on the crystal's structure and ground state.", "The gap in r²SCAN is typically 20 to 30% too narrow, by our tests."], "caution": "Some of these results are doubtful; see the notes after them.", "values": {"net_doping_per_cm3": [1e+18, 1e+19, 1e+20, 1e+21], "seebeck_coefficient_microvolt_per_K": {"300 K": [-417, -225, -76, null], "600 K": [-508, -312, -136, null], "900 K": [-563, -366, -181, -58]}, "seebeck_coefficient_with_scattering_by_density_of_states_microvolt_per_K": {"300 K": [-365, -179, -46, null], "600 K": [-455, -260, -91, null], "900 K": [-506, -310, -127, -2]}, "seebeck_coefficient_by_axis_microvolt_per_K": {"a": {"300 K": [-416, -225, -76, null], "600 K": [-508, -312, -135, null], "900 K": [-561, -364, -177, -40]}, "b": {"300 K": [-417, -226, -77, null], "600 K": [-509, -314, -138, null], "900 K": [-566, -369, -184, -67]}, "c": {"300 K": [-416, -225, -76, null], "600 K": [-508, -312, -136, null], "900 K": [-564, -367, -182, -69]}}, "conductivity_over_relaxation_time_1e18_per_ohm_m_s": {"300 K": [0.05, 0.49, 4.6, null], "600 K": [0.047, 0.47, 4.4, null], "900 K": [0.044, 0.44, 4.2, 29]}, "conductivity_over_relaxation_time_by_axis_1e18_per_ohm_m_s": {"a": {"300 K": [0.059, 0.59, 5.4, null], "600 K": [0.056, 0.55, 5.2, null], "900 K": [0.052, 0.51, 4.9, 31]}, "b": {"300 K": [0.046, 0.46, 4.3, null], "600 K": [0.043, 0.43, 4.1, null], "900 K": [0.041, 0.41, 3.9, 30]}, "c": {"300 K": [0.044, 0.44, 4.1, null], "600 K": [0.041, 0.41, 3.9, null], "900 K": [0.039, 0.39, 3.7, 27]}}, "fermi_level_above_the_conduction_band_bottom_eV": {"300 K": [-0.06, 0.01, 0.13, null], "600 K": [-0.18, -0.05, 0.11, null], "900 K": [-0.32, -0.13, 0.08, 0.49]}, "conductivity_mass_in_electron_masses": {"300 K": [0.57, 0.57, 0.61, null], "600 K": [0.6, 0.61, 0.64, null], "900 K": [0.64, 0.65, 0.68, 0.97]}, "seebeck_mass_in_electron_masses": {"300 K": [0.55, 0.55, 0.57, null], "600 K": [0.56, 0.56, 0.57, null], "900 K": [0.57, 0.57, 0.58, 0.66]}, "highest_power_factor_over_relaxation_time_1e10_W_per_m_K2_s": {"300 K": 3.0, "600 K": 8.1, "900 K": 14}, "doping_at_that_power_factor_per_cm3": {"300 K": 3e+19, "600 K": 1e+20, "900 K": 2e+20}, "seebeck_coefficient_at_that_power_factor_microvolt_per_K": {"300 K": -135, "600 K": -138, "900 K": -143}, "gap_of_these_bands_eV": 3.88}, "structure": {"cell": {"a": 14.793, "b": 5.899, "c": 5.667}, "sites": [["Sr", "8c", 0.1147, 0.0177, 0], ["Sc", "4a", 0, 0, 0.4964], ["Al", "4b", 0.25, 0.5741, 0.0169], ["O", "4b", 0.25, 0.6981, 0.3066], ["O", "8c", 0.0132, 0.7478, 0.248], ["O", "8c", 0.1475, 0.0692, 0.4848]], "relaxed_in": "r²SCAN", "starting_structure": "a guess, made by putting other elements into another crystal's structure, and relaxing or resizing it with learned potentials"}, "ground_state": {"method": "r²SCAN", "program": "dft", "energy_above_hull_meV_per_atom": 0, "magnetic_order": "none"}, "notes_on_the_results": {"notes": ["The bands have a gap of 3.88 eV, against a gap of 3.88 eV without spin–orbit coupling.", "Within 0.3 eV of their bottom, the conduction bands have minima at Γ (one valley).", "A null Seebeck coefficient at one doping is where the Fermi level would lie over 0.5 eV beyond the gap, which wasn't calculated."]}, "run_times": {"this_property": ["r²SCAN+SOC single point with band energies, 3 runs (18 atoms, 32 k-points): from 33 s (bands at 79 k-points) to 52 s (bands at 78 k-points) on 16 vCPUs, summing to 2.1 min.", "BoltzTraP2, band interpolation and Boltzmann transport (18 atoms, 22 bands, 157 irreducible k-points): 9 s on 4 vCPUs (AMD EPYC).", "BoltzTraP2, band interpolation and search for valleys (18 atoms, 22 bands, 157 irreducible k-points): 4 s on 4 vCPUs (AMD EPYC).", "Together these used 34 vCPU-minutes."]}}